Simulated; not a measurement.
{"formula": "Zr6Pd5Pt", "space_group": "P-1", "property": "magnetic ground state among collinear orders", "method": {"name": "r²SCAN", "program": "dft", "known_error": "On metals with no moment on V to Ni or in an f shell in our tests, it told rightly whether a magnet has a net moment or is an antiferromagnet in 4 of 7, gave moments to 7 of 18 that have no magnetic order, and made weak magnets' moments several times too large. Its competing phases and elements may have used any of our builds. Put on one zero, their energies agreed within 0.13 meV per atom in nine of ten, but about one magnetic run in fifty ended in another state."}, "notes": ["The moments are spins alone, and a site's is that within a sphere whose radius is about 0.4 of its atom's shortest bond.", "A label such as Zr1 counts that element's sites, in the structure's order.", "The values with spin–orbit coupling rest on a further run, with no atom moved and the spins started along c. All the others leave it out."], "caution": "Some of these results are doubtful; see the notes after them.", "structure": {"cell": {"a": 4.744, "b": 6.996, "c": 7.879, "alpha": 116.28, "beta": 105.77, "gamma": 90.1}, "sites": [["Zr", "2i", 0.1792, 0.4298, 0.3584], ["Zr", "2i", 0.1976, 0.9074, 0.318], ["Zr", "2i", 0.4981, 0.7246, 0.9533], ["Pd", "1a", 0, 0, 0], ["Pd", "2i", 0.2836, 0.295, 0.672], ["Pd", "2i", 0.2856, 0.8805, 0.6776], ["Pt", "1c", 0, 0.5, 0]], "relaxed_in": "r²SCAN", "starting_structure": "a calculated one from the Alexandria database"}, "values": {"magnetic_order": "antiferromagnetic", "kind_of_order_is_decided_in_this_method": true, "net_moment_μB_per_formula_unit": 0.0, "site_moments_μB": {"Zr1": [0.37, -0.37], "Zr3": [0.17, -0.17]}, "with_spin_orbit": {"sizes_of_spin_moments_μB": {"Zr": {"from": 0.01, "to": 0.36}}}, "without_it_on_the_same_k_points": {"sizes_of_spin_moments_μB": {"Zr": {"from": 0.01, "to": 0.37}}}, "list_of_orders": [{"order": "the ground state's order (spins opposed in all of the Zr1–Zr1 pairs at 2.86 Å, none at 3.19 Å, none of the Zr3–Zr3 pairs at 3.54 Å and none at 3.61 Å)", "energy_meV_per_magnetic_atom": -10.7}, {"order": "spins opposed in all of the Zr1–Zr1 pairs at 2.86 Å, all at 3.19 Å, all of the Zr3–Zr3 pairs at 3.54 Å and all at 3.61 Å", "energy_meV_per_magnetic_atom": -8.6}, {"order": "spins opposed in all of the Zr1–Zr1 pairs at 2.86 Å, none at 3.19 Å, none of the Zr3–Zr3 pairs at 3.54 Å and all at 3.61 Å (0.2 μB on only half of the Zr)", "energy_meV_per_magnetic_atom": -7.9}, {"order": "no moments", "energy_meV_per_magnetic_atom": 0}]}, "ground_state": {"method": "r²SCAN", "program": "dft", "energy_above_hull_meV_per_atom": 77}, "notes_on_the_results": {"notes": ["By their coarse meshes of k-points, the list's energies can be several meV off.", "Spins are opposed in all of the Zr1–Zr1 pairs at 2.99 Å and in none at 3.09 Å. The spins form alternating (1 0 −2) layers, 3.2 Å apart. Only some starts reach its moments, and DFT often gives such a metal moments that the real one lacks, so this one's may not be real.", "This is the lowest state found from 19 collinear starts. The list's distances and energies, per magnetic atom, are from rougher runs with fewer k-points, on the structure to which parallel spins first relaxed. With the two compared states relaxed and with the full k-points, this state lies 4.9 meV per magnetic atom below parallel spins. The list leaves out further states, from −6.7 up. The atoms that count as magnetic here are 1/3 of the Zr.", "Parallel spins gain 12.0 meV per magnetic atom over the state without moments, to which they first led, when they are relaxed from the opposed order's symmetrised structure and larger moments. That shifts atoms by up to 0.07 Å, and the gain includes any tilts or other moves that come with it. The comparison of the orders is with that state."]}}